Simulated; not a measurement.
{"property": "XPS core-level shifts at a defect", "host": "cubic BN", "formula": "BN", "space_group": "F-43m", "defect": "Mg on a site of B next to a vacancy of N", "symbol": "Mg_B–v_N(-2)", "charge": -2, "series": ["Core-level shifts of Mg in cubic BN", "Core-level shifts of the host's atoms around a guest on a site of B next to a vacancy of N in cubic BN"], "method": "Every value is calculated by DFT, and not measured, in the plane-wave PAW program VASP 6.6.1. The cell has 216 sites, on a lattice from r²SCAN in our DFT code, with one mean-value k-point, a cutoff of 410 eV and the PAW files B_GW, Mg_GW and N. The start is the lowest state of this charge in an earlier search of many sites, shapes and spins, in r²SCAN and HSE06. Its relaxation is in the meta-GGA r²SCAN, as a closed shell. That state's bonds, charges and core levels are used to choose at most three atoms, within 5.5 Å of the defect. On that structure, r²SCAN, the screened hybrid HSE06 and the GGA PBEsol give each one's binding energy as the difference of two total energies (ΔSCF), without and with a whole core hole. Its electron leaves the cell, the valence electrons relax, and the atoms and the other core electrons are held. The hole has no spin, and there is no spin–orbit coupling. Such an energy holds a constant of the PAW file, so only its shift is given, from a reference in the same supercell. Our own code aligns each cell with the perfect one by its far atoms' core levels, and takes out the potential of a charged defect's images, as Kumagai and Oba's point charges (Phys. Rev. B 89, 195205) in the crystal's calculated static permittivity. Bader charges are from critic2, with the smooth valence density summed in the whole density's basins, so they can differ from all-electron ones. The warm-ups start from neutral atoms' density, which in a charged cell draws a harmless warning from VASP's mixer (BRMIX).", "definitions": "A positive shift is to a higher binding energy. It's that between two peaks of one sample, with one Fermi level, in the limit of few defects. A defect that moves the Fermi level also moves all the peaks together, which isn't counted. A charged defect's own potential is counted, with no screening by free carriers or by a nearby defect of the other sign. The initial-state part is from the Kohn–Sham core level in the ground state, and the screening part is the rest, which is negative where the electrons screen the hole better than at the reference. The final state is the one that an SCF with a closed shell reached, and there are no satellites, widths or intensities. Few atoms lie beside a dilute defect, so a shift doesn't show that its peak could be seen. A small v is a vacancy.", "lab_check": "This method missed its lab check, whose mark was a mean miss of 25%. On 36 shifts of a host's atom with one or two known bonds changed, r²SCAN's mean miss was 0.63 eV, or 56% of the measured shifts' mean size (59% in HSE06 and 52% in PBEsol). Of the 34 that were measured at 0.3 eV or more, it gave 33 the right sign and 1 almost no shift, but it gave the smaller shift of Si–H in silicon the wrong sign. All are lines of O, C, Si, Ge or As, so no metal's line was checked, and none was measured at a lone defect in a bulk crystal. They are of the same bond at a surface, at an interface or in a film, where its strain, screening and charge differ. Our shift was too large in 13 of the 14 where our defect was charged (mostly O–H), and too small in 15 of the 22 where it was neutral. On 6 shifts between two forms of a guest, mostly in heavily doped or implanted samples, r²SCAN's mean miss was 2.55 eV (89%), with every sign right. Most of that miss is from two shifts in SiO₂ between forms of opposite charge, which it made about 2.5 times too large.", "known_error": "In our tests in r²SCAN, a cell about twice as large moved 35 shifts at 16 charged defects by a mean 0.02 eV (1.5% of their mean size) and at most 0.08, and 12 shifts at 6 neutral ones by a mean 0.04 eV (6%) and at most 0.15, at a deep defect in silicon. A cutoff of 600 eV with harder PAW files for the light elements moved 20 shifts by a mean 0.01 eV (0.7%). Like atoms' core levels in the perfect cells differ by up to 0.04 eV, and mostly by under 0.01, so a shift of under 0.1 eV means little. Searching 61 defects again, with three times the random moves, found a lower state at 7 of their 183 stable charges (4%).", "notes": ["In the search for starts, another spin was too close to this closed shell to tell which is lower.", "In our test on one pair of gas molecules, the frozen core of this PAW file for Mg made the Mg 2p shift 13% larger than all-electron ΔSCF's in PySCF.", "In our test on one pair of gas molecules, the frozen core of this PAW file for B made the B 1s shift 7% larger than all-electron ΔSCF's in PySCF."], "lines": [{"line": "Mg 2p", "atom": "Mg1", "which": "the defect's own Mg", "neighbours_in_r²SCAN": "3 N at 1.90 Å and 3 B at 2.03 to 2.32 Å", "Bader_charge_in_r²SCAN_e": 1.57, "against": "the line of Mg_B(-1) in the same crystal", "shift_eV": {"r²SCAN": 0.26, "HSE06": 0.31, "PBEsol": 0.17}, "agreement_between_methods": "The three methods agree on the sign. They span 0.14 eV, or 57% of their mean size.", "parts_in_r²SCAN_eV": {"initial_state": 0.36, "screening": -0.1}, "alignment_and_images_included_in_r²SCAN_eV": -0.56, "reference_sites_in_r²SCAN": [{"neighbours": "4 N at 1.82 Å", "Bader_charge_e": 1.55}]}, {"line": "B 1s", "atom": "B2", "which": "the B whose bonds the defect changes most, or one of several such, which is on or near a site of its own, 1.0 Å from the nearest part of the defect", "neighbours_in_r²SCAN": "1 N at 1.55 Å, 2 B at 1.86 to 1.87 Å and 1 Mg at 2.03 Å", "Bader_charge_in_r²SCAN_e": 0.68, "against": "the line of B in the perfect crystal", "shift_eV": {"r²SCAN": -2.98, "HSE06": -2.75, "PBEsol": -2.84}, "agreement_between_methods": "The three methods agree on the sign. They span 0.23 eV, or 8% of their mean size.", "parts_in_r²SCAN_eV": {"initial_state": -1.92, "screening": -1.06}, "alignment_and_images_included_in_r²SCAN_eV": -1.03, "reference_sites_in_r²SCAN": [{"neighbours": "4 N at 1.56 Å", "Bader_charge_e": 2.19}]}, {"line": "N 1s", "atom": "N7", "which": "the N whose bonds the defect changes most, or one of several such, which is on or near a site of its own, 1.9 Å from the nearest part of the defect", "neighbours_in_r²SCAN": "3 B at 1.49 to 1.51 Å and 1 Mg at 1.90 Å", "Bader_charge_in_r²SCAN_e": -2.23, "against": "the line of N in the perfect crystal", "shift_eV": {"r²SCAN": -2.69, "HSE06": -2.75, "PBEsol": -2.69}, "agreement_between_methods": "The three methods agree on the sign. They span 0.06 eV, or 2% of their mean size.", "parts_in_r²SCAN_eV": {"initial_state": -2.88, "screening": 0.19}, "alignment_and_images_included_in_r²SCAN_eV": -1.01, "reference_sites_in_r²SCAN": [{"neighbours": "4 B at 1.56 Å", "Bader_charge_e": -2.19}]}], "structure_in_r²SCAN": {"shape": "One Mg lies 0.37 Å from a 4-fold site of B, with 3 N at 1.90 Å and 3 B at 2.03 to 2.32 Å. A 4-fold site of N is empty, 1.19 Å from the Mg. Of the host's other atoms, these have drawn together: B–B from 2.55 to 1.86 Å and B–B from 2.55 to 1.87 Å. Of the host's other atoms, these have drawn apart: N–B from 1.56 to 2.18 Å and N–B from 1.56 to 2.17 Å.", "largest_force_eV_per_Å": 0.02, "triplet_above_the_closed_shell_at_this_structure_and_k_point_eV": 2.37, "nearest_and_most_shifted_atoms": {"columns": "atom, x, y and z (Å from the defect's middle), Bader charge (e), and initial-state shift (eV; B 1s, Mg 2p and N 1s) from its own site in the perfect crystal, or for one of the defect's own atoms from its reference", "rows": ["Mg1 -0.346 0.342 0.342 +1.57 +0.36", "B2 0.188 -1.039 -1.046 +0.68 -1.92", "B3 1.165 -1.402 0.502 +1.40 -2.02", "B4 1.168 0.503 -1.404 +1.40 -2.03", "N5 0.443 1.563 1.563 -2.23 -2.72", "N6 -1.552 1.577 -0.458 -2.23 -2.88", "N7 -1.553 -0.458 1.576 -2.23 -2.88", "N8 2.101 -0.361 1.428 -2.17 -0.89", "N9 2.101 1.428 -0.362 -2.17 -0.90", "N10 0.472 -2.116 -2.117 -2.23 -1.01", "B11 1.246 0.583 2.369 +2.19 -1.25", "B12 1.246 2.369 0.582 +2.19 -1.25", "N13 -1.484 -0.252 -2.177 -2.11 -2.46", "B14 -2.358 0.597 -1.277 +2.20 -1.78", "B15 -2.359 -1.278 0.596 +2.20 -1.79", "N16 -1.489 -2.181 -0.251 -2.12 -2.52"]}, "references": {"Mg_B(-1)": "One Mg lies on a 4-fold site of B, with 4 N at 1.82 Å."}, "primitive_cell_Å": ["1.8049 -1.8049 0.0000", "-1.8049 0.0000 -1.8049", "1.8049 1.8049 0.0000"], "supercell_matrix": [[-3, 0, 3], [-3, 0, -3], [-3, -6, -3]], "nearest_image_Å": 10.8}, "run_times": ["r²SCAN relaxation in VASP, with core levels and a triplet's single point, 2 runs (215 to 216 atoms): 421 to 569 s each on 16 vCPUs (AMD EPYC).", "r²SCAN relaxation of the perfect cell in VASP, with core levels (216 atoms): 154 s on 16 vCPUs (AMD EPYC).", "r²SCAN single point in VASP, and its Bader charges in critic2, 3 runs (215 to 216 atoms): 130 to 168 s each on 16 vCPUs (AMD EPYC).", "r²SCAN single points without a core hole and with each, in VASP, from a semilocal warm-up, 4 runs (215 to 216 atoms): 161 to 1,543 s each on 16 vCPUs (AMD EPYC).", "HSE06 single point without a core hole, in VASP, from a semilocal warm-up, 3 runs (215 to 216 atoms): 349 to 555 s each on 16 vCPUs (Intel Xeon).", "HSE06 single point with a core hole, in VASP, from a semilocal warm-up, 6 runs (215 to 216 atoms): 319 to 708 s each on 16 vCPUs (AMD EPYC, Intel Xeon).", "PBEsol single points without a core hole and with each, in VASP, from a semilocal warm-up, 4 runs (215 to 216 atoms): 101 to 330 s each on 16 vCPUs (AMD EPYC, Intel Xeon).", "PBEsol single point without a core hole, in VASP, from a semilocal warm-up (216 atoms): 150 s on 16 vCPUs (AMD EPYC)."]}